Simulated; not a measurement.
{"formula": "TlGe2VBr8", "space_group": "P-3", "property": "band gap", "method": {"name": "HSE06, without phonons or spin–orbit coupling, but for the values that name the coupling", "program": "dft", "known_error": "In our tests on 44 magnetic insulators of 3d metals, HSE06 missed the measured gap, mostly an edge of absorption, by 0.7 eV on average, and was usually too wide."}, "notes": ["Whether the gap is direct is judged in the zone of the magnetic cell, which is twice as large as the crystal's primitive cell and folds its bands.", "HSE06 can hold up moments and open a false gap in a compound that is really a metal, as many with one d electron or a mixed valence are.", "That is with the moments along c, and is only an estimate, since a magnet's band edges may be other states in the two methods.", "The remaining notes are on the crystal's structure and ground state.", "r²SCAN+U+rVV10 can choose the wrong magnetic order, or give one to a crystal that really has none."], "caution": "The crystal's structure or ground state is in some doubt; see the notes after the results.", "structure": {"cell": {"a": 6.932, "c": 8.471}, "sites": [["Tl", "1a", 0, 0, 0], ["Ge", "2d", "1/3", "2/3", 0.3314], ["V", "1b", 0, 0, 0.5], ["Br", "2d", "1/3", "2/3", 0.0475], ["Br", "6g", 0.0689, 0.3265, 0.6745]], "relaxed_in": "r²SCAN+U+rVV10 (U = 1 eV on V)", "starting_structure": "a calculated one from the Alexandria database"}, "values": {"band_gap_eV": 2.17, "gap_type": "indirect, but nearly direct", "least_direct_gap_eV": 2.19, "band_gap_with_spin_orbit_eV": 2.15, "sizes_of_the_largest_moments_within_atomic_spheres_μB": {"V": 1.83}}, "ground_state": {"method": "r²SCAN+U+rVV10", "program": "dft", "energy_above_hull_meV_per_atom": 61, "band_gap_eV": 1.21, "band_gap_with_spin_orbit_eV": 1.18, "magnetic_order": "antiferromagnetic", "kind_of_order_is_decided_in_this_method": false}, "notes_on_the_results": {"notes": ["The gap with spin–orbit coupling is HSE06's, less the 0.02 eV that the coupling takes from the gap in r²SCAN+U+rVV10 on this structure.", "The remaining notes are on the crystal's structure and ground state.", "The crystal's relaxation began in space group P-1 with 12 atoms in the primitive cell, and ended within 0.03 Å of the higher symmetry of space group P-3.", "The magnetic order is undecided, since the lowest states are too close to rank with confidence.", "The gap depends on the order: in r²SCAN+U+rVV10 and on the same k-points, another state, with a net moment of 2.0 μB per formula unit, has a gap that is 0.09 eV narrower."]}, "run_times": {"this_property": ["HSE06 single point with band energies (24 atoms, 12 k-points, bands at 10 k-points, spin-polarised): 63 s on 32 vCPUs (AMD EPYC)."]}}